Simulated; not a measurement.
{"formula": "FeO(OH)", "space_group": "Cmc2_1", "property": "Bader charges", "method": {"name": "r²SCAN+U+rVV10 (U = 2.5 eV on Fe), with Bader's analysis of the density", "program": "our DFT code", "known_error": "In our tests on over 100 crystals, our DFT code's and VASP's mean charges of an element differed by 0.01 e in the median, and by about 0.3 e at most, in perchlorates, where our DFT code's match a calculation with all the electrons."}, "notes": ["A Bader charge is not an oxidation state: in a salt it's usually smaller, and in an alloy it also counts how the atoms share the space.", "Our own script averages the atoms' charges, and gives any maximum of the density on a bond between two like atoms of a non-metal or metalloid to those atoms.", "The remaining notes are on the crystal's structure and ground state.", "A real form can lie above another if it is made at high pressure or temperature. DFT can also misrank two forms, as r²SCAN puts rutile above anatase, and hcp Co above bcc.", "In our tests on oxides, the gap in r²SCAN with a U missed measured ones by 0.5 eV on average, and was about as often too wide as too narrow.", "r²SCAN+U+rVV10 can choose the wrong magnetic order, or give one to a crystal that really has none."], "caution": "The crystal's structure or ground state is in some doubt; see the notes after the results.", "structure": {"cell": {"a": 3.063, "b": 12.39, "c": 3.882}, "sites": [["Fe", "4a", 0, 0.1765, 0], ["O", "4a", 0, 0.2093, 0.4994], ["O", "4a", 0, 0.429, 0.5034], ["H", "4a", 0, 0.4821, 0.3098]], "relaxed_in": "r²SCAN+U+rVV10 (U = 2.5 eV on Fe)", "starting_structure": "a measured one from the Crystallography Open Database"}, "values": {"mean_charges_e": {"Fe": 1.94, "O": -1.29, "H": 0.64}, "mean_basin_volumes_Å3": {"Fe": 7.7, "O": 13.8, "H": 1.5}}, "ground_state": {"method": "r²SCAN+U+rVV10", "program": "our DFT code", "energy_above_hull_meV_per_atom": 31, "magnetic_order": "antiferromagnetic"}, "notes_on_the_results": {"notes": ["The remaining notes are on the crystal's structure and ground state.", "An atom of Fe has a shortest bond of 1.98 Å, against 1.81 in the starting structure. So it may have ended in a higher spin state than the real crystal's, and then the structure, moments and gap aren't the real one's.", "The crystal lies 31 meV per atom above another structure of this formula, a measured one (COD 2211652) in space group Pnma."]}, "run_times": {"this_property": ["Our DFT code, r²SCAN+U+rVV10 single point with Bader charges (16 atoms, 270 k-points, spin-polarised): 26 s on 16 vCPUs (AMD EPYC)."]}}